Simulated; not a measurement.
{"formula": "BaSrAu2Ga2", "space_group": "P-3m1", "property": "orbital make-up of the electronic states", "method": {"name": "r²SCAN, with Löwdin's projections of the states", "program": "our DFT code", "known_error": "In our tests on 61 crystals, our DFT code and VASP agreed within 0.05 eV on a centre and 1 point on a share nine times in ten, but another choice of orbitals often changes a share by 10 to 60% of itself, and typically moves a centre by 0.1 eV, or by 0.3 for an early metal's d and 0.7 for a metal's p."}, "notes": ["Our DFT code projects the states on free atoms' orbitals, made orthogonal by Löwdin's method, and our own script averages over energy, so counts and shares are approximate.", "A shell's centre is the mean energy of the middle 80% of its filled states, over all its element's atoms, and its marks are the means around their 10% and 90% points. Its count includes its share of the bonds, so a formally empty shell has one too.", "Energies are from the Fermi level, and states are counted down to −12 eV, or −17 for Ba 5p, Ga 4s and Ga 4p. A shell may have gaps between its marks, so its centre is a mean and needn't be a level. Weight in a distant band can pull a mark far out, and the centre too.", "Densities of states are of both spins, and are converged to about 5%, except beside narrow peaks and in dips. Those at the Fermi level are averaged over about 0.1 eV, so beside a steep edge they take in its tail.", "The rest of the states lies in shells that aren't named, such as most elements' outer s, or in no orbital, as between the atoms. Most metals' empty p shells aren't projected on, so their neighbours' counts and shares take in part of that weight.", "The empty d shells of Ba and Sr are projected on for the shares, and not for the counts.", "The d shells of Ba and Sr are wide enough to take in part of the neighbours' states, so their weight at the Fermi level can be too high.", "These states are calculated without spin–orbit coupling, which would split Au 5d and Ba 5p."], "structure": {"cell": {"a": 4.549, "c": 8.971}, "sites": [["Ba", "1a", 0, 0, 0], ["Sr", "1b", 0, 0, 0.5], ["Au", "2d", "1/3", "2/3", 0.2674], ["Ga", "2d", "1/3", "2/3", 0.7354]], "relaxed_in": "r²SCAN", "starting_structure": "a calculated one from the Alexandria database"}, "values": {"filled_shells": {"Ba 5p": {"electrons_per_atom": 6.0, "centre_eV": -13.83, "lower_mark_eV": -14.0, "upper_mark_eV": -13.5}, "Au 5d": {"electrons_per_atom": 9.7, "centre_eV": -4.76, "lower_mark_eV": -5.5, "upper_mark_eV": -4.1}, "Ga 4s": {"electrons_per_atom": 1.6, "centre_eV": -6.12, "lower_mark_eV": -7.8, "upper_mark_eV": -2.0}, "Ga 4p": {"electrons_per_atom": 2.7, "centre_eV": -2.07, "lower_mark_eV": -5.3, "upper_mark_eV": -0.2}}, "states_at_the_fermi_level_per_eV_per_atom": 0.81, "mean_states_per_eV_per_atom_in_ranges_from_the_fermi_level": {"−1.5 to 0 eV": 0.49, "−0.3 to 0 eV": 0.72, "0 to 0.3 eV": 0.76, "0 to 1.5 eV": 0.6}, "shares_at_the_fermi_level_percent": {"Ga 4p": 57, "Ba 5d": 15, "Sr 4d": 11, "Au 5d": 6, "Ga 4s": 2, "the rest": 10}, "states_at_the_fermi_level_per_eV_per_atom_of_its_element": {"Ba 5d": 0.73, "Sr 4d": 0.53, "Au 5d": 0.14, "Ga 4s": 0.043, "Ga 4p": 1.39}}, "ground_state": {"method": "r²SCAN", "program": "our DFT code", "energy_above_hull_meV_per_atom": 56, "magnetic_order": "none"}, "notes_on_the_results": {"notes": ["Within 1.5 eV of the Fermi level the density of states, per eV and atom and averaged over about 0.1 eV, is highest (0.87) at +0.40 eV. It stays above half of that from −1.03 to +0.68 eV. Within 1.5 eV of the Fermi level it is lowest (0.21) at the lower end of that range."]}, "run_times": {"this_property": ["Our DFT code, r²SCAN single point with density of states, 2 runs (6 atoms, 324 k-points, 2,312-point k-mesh for the density of states): 16 to 17 s each on 16 vCPUs (Intel Xeon).", "Of these, the runs added for the analysis of the shells used 4.3 vCPU-minutes.", "Of these, the runs added for the analysis of the Fermi level used 4.5 vCPU-minutes."]}}